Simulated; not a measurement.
{"formula": "ScTeS", "space_group": "Cmcm", "property": "electron–phonon coupling and superconductivity", "method": {"name": "Harmonic phonons and their coupling to the electrons by linear response in r²SCAN, without spin–orbit coupling, and then the isotropic Eliashberg equations, with an assumed μ* of 0.13, the conventional value (arXiv:cond-mat/9604124), which we take at the phonons' root mean square energy", "program": "dft", "known_error": "In our tests on 39 superconductors it gave 0.3 to 5.5 times the measured transition temperature, and typically 1.3 times, on 20 its λ was typically 1.5 times the value inferred from experiment, and a few metals that hardly superconduct, or don't, got transitions of up to 12 K."}, "notes": ["The mesh of phonons stands for a supercell 12 Å wide. The electrons' smearing of 0.4 eV, with which the phonons were calculated, can hide a weak charge-density wave. For the sums over the Fermi surface, the phonons and their coupling were interpolated onto a much denser mesh.", "A transition temperature of zero means that none was found down to 0.1 K."], "caution": "Some of these results are doubtful; see the notes after them.", "values": {"electron_phonon_coupling_lambda": 0.32, "lambda_by_the_element_that_moves": {"Sc": 0.08, "Te": 0.18, "S": 0.07}, "three_lowest_branches_share_of_lambda_percent": 22, "most_strongly_coupled_share_of_the_zone_that_gives_half_of_lambda_percent": 36, "superconducting_temperature_K": 0.0, "superconducting_temperature_at_other_mu_star_K": {"0.10": 0.15, "0.16": 0}, "superconducting_temperature_anisotropic_K": 0.0, "sommerfeld_coefficient_with_phonon_enhancement_mJ_per_K2_per_mol_of_formula_units": 2.4, "states_of_both_spins_at_fermi_level_per_eV_per_atom": 0.25, "plasma_energy_eV": 3.6, "root_mean_square_fermi_speed_1e6_m_per_s": 0.71, "coupling_weighted_logarithmic_mean_phonon_energy_meV": 15, "coupling_weighted_root_mean_square_phonon_energy_meV": 20, "lambda_times_mean_square_phonon_energy_meV2": 130, "phonon_energy_below_which_half_of_lambda_lies_meV": 15, "highest_phonon_energy_meV": 38}, "structure": {"cell": {"a": 3.973, "b": 14.435, "c": 5.215}, "sites": [["Sc", "4c", 0, 0.1925, 0.25], ["Te", "4c", 0, 0.5398, 0.25], ["S", "4c", 0, 0.8059, 0.25]], "relaxed_in": "r²SCAN+rVV10", "starting_structure": "a calculated one from the Alexandria database"}, "ground_state": {"method": "r²SCAN+rVV10", "program": "dft", "energy_above_hull_meV_per_atom": 92, "magnetic_order": "none"}, "notes_on_the_results": {"notes": ["The values aren't for the structure given, but for the one to which it relaxes again in r²SCAN without dispersion forces, where its volume is 1.9% larger.", "With an eighth of the points on the mesh for the Fermi surface, λ comes out within 1%. The full mesh's density of states is within 3% of the converged one. The phonons' own mesh wasn't refined. The phonons were calculated directly at none of the wavevectors that would double the primitive cell, so an instability there could be missed."]}, "run_times": {"this_property": ["r²SCAN single point, 2 runs (6 atoms): 6 s (72 k-points) and 12 s (640 k-points) on 4 vCPUs (Intel Xeon).", "r²SCAN relaxation, 2 runs (6 atoms): 19 s (288 k-points, 7 steps) and 32 s (640 k-points, 5 steps) on 4 vCPUs (Intel Xeon 6975P-C).", "r²SCAN DFPT electron–phonon coupling with its ground state, Boltzmann resistivity and Eliashberg equations (6 atoms, 405 k-points, 15-point q-mesh, 7,680-point fine k- and q-mesh): 14 min on 60 vCPUs (Intel Xeon).", "Together these used 14 vCPU-hours."]}}